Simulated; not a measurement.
{"formula": "Be3Al2Si6O18", "space_group": "P6/mcc", "property": "relaxed structure and ground state", "method": {"name": "RPBE", "program": "dft", "in_general": "The crystal is relaxed with density functional theory in a plane-wave PAW code, using RPBE, a GGA functional, with spin. DFT starts from a learned potential's guess (PET-MAD or PET-OMat) where that lies near the starting structure, and from the starting structure too where the guess goes far. A few collinear magnetic orders are tried wherever a moment survives, and the relaxation keeps the starting symmetry unless such an order lowers it. All this is at 0 K, for perfectly ordered crystals, without zero-point energy, spin–orbit coupling, a Hubbard U or long-range dispersion forces."}, "values": {"volume_Å3_per_atom": 12.23, "density_g_per_cm3": 2.52, "formation_energy_eV_per_atom": -2.653, "band_gap_eV": 5.31, "least_direct_gap_eV": 5.38, "magnetic_order": "none"}, "structure": {"cell": {"a": 9.373, "c": 9.323}, "sites": [["Be", "6f", 0.5, 0, 0.25], ["Al", "4c", "1/3", "2/3", 0.25], ["Si", "12l", 0.1146, 0.3864, 0], ["O", "12l", 0.0738, 0.7655, 0], ["O", "24m", 0.1445, 0.4977, 0.1456]], "relaxed_in": "RPBE", "starting_structure": "a measured one from the Crystallography Open Database", "before_relaxation": {"space_group": "P6/mcc", "cell": {"a": 9.208, "c": 9.188}, "sites": [["Be", "6f", 0.5, 0, 0.25], ["Al", "4c", "1/3", "2/3", 0.25], ["Si", "12l", 0.1159, 0.3876, 0], ["O", "12l", 0.0734, 0.7631, 0], ["O", "24m", 0.1456, 0.4985, 0.1453]]}}, "measured": ["Measured at an unlisted temperature: a = 9.208 Å and c = 9.188 Å (Hazen et al., American Mineralogist 71, 977, 1986; COD 9001018). The relaxed volume is 5.1% larger. In the measured cell, the relaxed fractional coordinates put every atom within 0.03 Å of its measured place."], "notes_on_the_results": {"notes": ["Relaxed Be₃Al₂Si₆O₁₈: space group P6/mcc, 58 atoms in the primitive cell, 12.23 Å³ per atom, 2.52 g/cm³", "Neighbours: Be has 4 O at 1.68 Å [BeO₄, with angles of 91, 109 and 131°]. Al has 6 O at 1.95 Å [AlO₆ octahedron, angles 76 to 97°]. Si has 4 O (2 at 1.62 and 2 at 1.65 Å) [SiO₄ tetrahedron]. O1 has 2 Si at 1.62 Å (167° apart). O2 has 1 Si at 1.65 Å, 1 Be at 1.68 Å and 1 Al at 1.95 Å. The shortest Be–Al distance is 2.71 Å, Be–Si 2.98 Å, Si–Si 3.22 Å and Al–Si 3.34 Å.", "Formation energy: −2.653 eV per atom, from hcp Be (space group P6_3/mmc), fcc Al (space group Fm-3m), Si (space group Fd-3m) and O₂ molecules.", "Magnetism: no moments survive from a start with parallel spins.", "Band gap (RPBE): 5.31 eV, indirect, from K to Γ. The least direct gap is 5.38 eV, at Γ."]}, "run_times": {"this_calculation": ["The learned potential PET-MAD, first guess at the structure, which DFT may not use (58 atoms): 14 s on 4 vCPUs (Intel Xeon).", "RPBE single point, 2 runs (58 atoms): 6 s (4×4×4 k-mesh) and 13 s (3×3×3 k-mesh, spin-polarised) on 16 vCPUs (AMD EPYC).", "RPBE relaxation (58 atoms, 3×3×3 k-mesh, 7 steps): 32 s on 16 vCPUs (AMD EPYC).", "RPBE single point with band energies, 3 runs (58 atoms, 3×3×3 k-mesh): from 7 s (bands at 12 k-points) to 16 s (bands at 40 k-points) on 16 vCPUs (AMD EPYC), summing to 36 s.", "Together these used 24 vCPU-minutes."]}}